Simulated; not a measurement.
{"formula": "Cs2PaNp2S6", "space_group": "C2/m", "property": "refractive index and optical absorption", "method": {"name": "r²SCAN+rVV10 by independent particles, moved to HSE06's gap, without excitons, local fields, phonons or spin–orbit coupling", "program": "dft", "known_error": "We have no test on magnets, and in our tests on 54 other crystals with direct gaps over 1.2 eV, it missed the refractive index measured below the gap by 3% on average."}, "notes": ["Spin–orbit coupling, which is left out, splits a partly filled f shell, and may change the gap and this spectrum markedly.", "The onsets share the error of HSE06's gap. We have no test on such magnets, and in our tests on four magnetic dioxides of actinides HSE06 missed the measured gap by 0.3 eV on average.", "The remaining notes are on the crystal's structure and ground state.", "Few compounds of Pa have been made, so a missing competing phase is likelier than usual.", "A partly filled 5f shell has several states in r²SCAN, and a calculation can end in one that is up to 0.1 eV per atom above the lowest, with another gap and another ranking of the magnetic orders.", "The ground state's moments on protactinium and neptunium are the spins alone, without the orbital moments that spin–orbit coupling brings. The real moments on protactinium and neptunium, and their order, may be quite different, or they may vanish.", "r²SCAN puts the filled 5f levels of protactinium and neptunium too high and the empty ones too low, so the real gap may be much wider than r²SCAN's.", "With spin–orbit coupling a gap in r²SCAN+rVV10 is usually too narrow, so it needn't be nearer the real one than the gap without.", "r²SCAN+rVV10 can choose the wrong magnetic order, or give one to a crystal that really has none."], "caution": "Some of these results are doubtful; see the notes after them.", "structure": {"cell": {"a": 7.146, "b": 12.324, "c": 8.495, "beta": 106.4}, "sites": [["Cs", "4g", 0, 0.1686, 0], ["Pa", "2c", 0, 0, 0.5], ["Np", "4h", 0, 0.3341, 0.5], ["S", "4i", 0.2633, 0, 0.3193], ["S", "8j", 0.2228, 0.1636, 0.68]], "relaxed_in": "r²SCAN+rVV10", "starting_structure": "a calculated one from the Alexandria database"}, "values": {"refractive_index_at_long_wavelengths": 2.25, "electronic_permittivity": 5.06, "refractive_index_at_589_nm": 2.48, "refractive_index_at_589_nm_by_polarisation": {"nearly perpendicular to the ab plane": 2.11, "at 4° from a": 2.43, "along b": 2.86}, "birefringence_at_long_wavelengths": 0.347, "birefringence_at_589_nm": 0.746, "abbe_number": null, "onset_of_direct_absorption_at_1_per_μm_eV": 1.95, "onset_above_band_gap_eV": 0.04, "onset_of_direct_absorption_at_10_per_μm_eV": 2.61, "direct_absorption_at_589_nm_per_μm": 4.1, "efficiency_of_an_ideal_solar_cell_0.5_μm_thick_by_direct_absorption_percent": 22.9}, "ground_state": {"method": "r²SCAN+rVV10", "program": "dft", "energy_above_hull_meV_per_atom": 12, "magnetic_order": "antiferromagnetic"}, "notes_on_the_results": {"notes": ["Every transition is moved up by 1.29 eV, which makes the least direct gap 1.91 eV, as in HSE06. That is also its band gap.", "The transition across r²SCAN+rVV10's least direct gap is weak: its Kane energy 2|p|²/m is 0.01 eV, as a mean over polarisations. That is summed over the 2 transitions within about 0.03 eV of the lowest. The first transition at that point whose mean Kane energy is 1 eV or more lies 3.00 eV higher.", "Some polarisation reaches 1 per μm at 1.92 eV, and at 2.02 eV all of them do, a spread of 0.09 eV. The first polarisation lies at 7° from a and the last nearly perpendicular to the ab plane, 89° apart.", "Up to 9 eV, the mean ε₂, smoothed by 0.1 eV, has peaks of 0.84 at 2.1 eV, 4.2 at 3.0 eV and 4.8 at 6.1 eV.", "Light of 589 nm lies above the direct gap, so the index there is the real part of a complex one, which we haven't tested and which can change fast with the wavelength. The mean index rises by 0.3810 from 656 to 486 nm, for an Abbe number of 3.9, which doesn't count, since the crystal absorbs at or near those wavelengths.", "Sunlight (AM1.5G) offers 16.7 mA/cm² above the band gap of 1.91 eV, of which a film 500 nm thick on a mirror, with no reflection at its front, absorbs 15.4. With only the radiative loss of a perfect absorber with that gap, a film's efficiency would be 22.9%. That is as uncertain as the absorption near the edge.", "The shift exceeds the gap that it corrects, so the strength of the absorption near the edge is uncertain. Where that absorption is strong, the index is uncertain too, even at long wavelengths. In a magnet one shift for all transitions is crude, and those within an ion's own shell, which colour many such crystals, are missing. Its magnetic order, with its orbitals, has less symmetry than the given structure, and so adds to any difference between polarisations. Domains, or warmth, would average that part out. With Pa and Np, spin–orbit coupling could lower the edge by anything from almost nothing to about 1.2 eV, and no value from this spectrum is corrected for that. If p, d or f levels of Pa and Np form a band edge, spin–orbit coupling mixes them, which can brighten a weak or forbidden transition, though not one that parity forbids, and can shrink the spread between polarisations. r²SCAN+rVV10 misplaces the f levels of Pa and Np, so the transitions from or to them are unreliable.", "The remaining notes are on the crystal's structure and ground state.", "The ground state's band edges weren't searched for again with spin–orbit coupling, so its gap with that may be too wide."]}, "run_times": {"this_property": ["HSE06 single point with band energies, 2 runs (44 atoms, 4 k-points, bands at 3 k-points, spin-polarised): 45 to 89 min each on 32 vCPUs.", "PBEsol+U single point, with its SCF unconverged, 2 runs (44 atoms, 3 k-points, spin-polarised): 2.4 to 7.2 min each on 4 vCPUs.", "PBEsol+U single point (44 atoms, 3 k-points, spin-polarised): 9.4 min on 16 vCPUs (Intel Xeon).", "PBEsol+U single point (44 atoms, 3 k-points, spin-polarised): 2.4 min on 4 vCPUs (AMD EPYC).", "PBEsol+U search for the lowest filling of the orbitals (44 atoms, 3 k-points, spin-polarised, light settings): 11 min on 4 vCPUs (AMD EPYC).", "r²SCAN+rVV10 single point with independent-particle optics, with its SCF unconverged, 4 runs (44 atoms, 36 k-points, spin-polarised): from 14 min (1 k-point for the optics, 215 empty bands) to 34 min (390 empty bands) on 16 vCPUs (Intel Xeon), summing to 92 min.", "r²SCAN+rVV10 single point with independent-particle optics, 2 runs (44 atoms, 36 k-points, spin-polarised): 23 min (1 k-point for the optics, 215 empty bands) and 4.1 h (390 empty bands, k·p interpolation between the k-points) on 32 vCPUs (Intel Xeon).", "Together these used 243 vCPU-hours."]}}